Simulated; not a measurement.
{"material": "amorphous Zr₅₄Ta₄₆", "family": "amorphous metals", "design": {"base": "Zr", "second": "Ta", "second_percent": 46, "third": null, "third_percent": 0, "fourth": null, "fourth_percent": 0}, "nominal_atomic_percent": {"Ta": 46.0, "Zr": 54.0}, "method": "One cell of this glass, which learned potentials quenched from the melt and DFT then relaxed. One cell's values scatter about the glass's. So fast a quench leaves more disorder than a real glass has, and the composition may really crystallise or unmix. VASP then calculated the cells in r²SCAN at one k-point, without spin. A cell counts as relaxed if no force is over 0.15 eV/Å. For the moduli, our DFT code relaxed the atoms of this cell further, to a tolerance of 0.01 eV/Å, in r²SCAN at one k-point, at VASP's volume and with spin treated as in VASP. Atoms moved by up to 1.15 Å, so the moduli are of a slightly different structure from the other values'. Our DFT code then relaxed the atoms again under each of six strains, at ±1%. A cell gives no moduli if an atom then moves by over 0.15 Å. One k-point is coarse for a metal, so a finer mesh could move the moduli either way. The moduli are Voigt's averages, an upper bound. Neighbours are counted within the mean of their solid-angle shells, and their means are over the atoms. The mean bond length averages each kind of bond's median. The formation energy is from the elements' crystals and molecules, whose runs had their own cutoff and k-meshes, with no correction.", "check_against_measurements": {"summary": "Against measurements on amorphous metals, this method's mean error, and its root-mean-square error in a change, were: density 3% high and 9% (31 cases); Young's modulus 9% low and 17% (58 cases, and 2 with no value). Over amorphous materials of all sorts, they were 1% high and 2% for 50 bond lengths, and 1% high and 13% for 53 coordination numbers. No formation energy or thermal conductivity was compared. Magnetisations were compared almost only for alloys rich in Fe, Co and Ni. The spins start parallel, so a dilute alloy can keep a moment here and really be no ferromagnet, as Co₄₅Y₅₅ did, with 0.12 T. Moduli for which DFT relaxed the atoms under strain, as here, weren't compared with measurements. In those that were, a learned potential proposed how the atoms shift, which relaxes them less fully, and so gives stiffer values. So this record's method is probably further below measured moduli, on average, than that comparison shows.", "properties": {"density": {"bar": "missed, with an error in a change of 9%, against a bar of 5.5% and 80% for predicting no change", "least_change_taken_as_resolved": "10%"}, "Young's modulus": {"bar": "unchecked", "least_change_taken_as_resolved": "22%"}}}, "atoms_in_the_cell": {"Ta": 46, "Zr": 54}, "density_g_per_cm3": 10.459, "youngs_modulus_gpa": 69.195, "mean_coordination": 12.24, "mean_bond_length_angstrom": 3.095, "formation_energy_ev_per_atom": 0.176, "bulk_modulus_gpa": 118.357, "shear_modulus_gpa": 24.668, "failures": [], "structure_from_the_learned_potential": {"cubic_cell_side_angstrom": 12.842, "positions_angstrom": {"Ta": [[0.702, 5.765, 0.359], [3.906, 10.017, 3.214], [6.329, 10.014, 4.665], [4.733, 4.019, 12.321], [8.688, 0.615, 10.574], [8.347, 3.448, 9.26], [0.788, 0.595, 10.425], [10.051, 0.654, 4.585], [0.818, 3.605, 5.591], [0.756, 4.698, 2.995], [5.386, 4.024, 9.547], [11.155, 11.868, 10.004], [7.025, 11.666, 12.705], [4.545, 6.074, 7.734], [7.181, 6.092, 9.012], [2.973, 7.889, 9.309], [1.672, 0.04, 0.239], [9.928, 5.729, 9.993], [11.666, 7.316, 8.15], [10.893, 3.57, 4.019], [9.677, 3.112, 11.878], [9.298, 5.612, 7.203], [5.546, 12.424, 10.488], [12.402, 8.273, 0.575], [5.336, 7.543, 3.496], [0.016, 6.754, 10.62], [0.581, 9.38, 9.405], [11.115, 10.006, 7.891], [4.24, 8.259, 1.027], [9.766, 11.906, 12.635], [1.328, 11.026, 4.245], [7.038, 7.307, 6.076], [1.631, 10.248, 1.498], [6.525, 9.57, 1.732], [3.212, 10.289, 8.164], [8.948, 4.121, 1.657], [2.566, 5.776, 4.928], [4.244, 11.112, 0.569], [8.298, 8.309, 3.497], [2.028, 1.015, 5.587], [7.512, 4.833, 11.725], [2.972, 3.103, 3.754], [6.525, 2.168, 11.219], [11.73, 3.726, 1.153], [7.377, 12.777, 5.459], [10.244, 1.512, 2.003]], "Zr": [[6.708, 4.113, 6.796], [7.798, 1.445, 0.732], [1.687, 7.748, 2.895], [3.425, 1.967, 10.622], [5.252, 4.944, 4.656], [11.805, 9.204, 3.359], [5.237, 9.586, 11.258], [2.565, 5.074, 10.555], [6.539, 1.372, 8.274], [1.49, 5.961, 7.706], [8.383, 5.43, 4.273], [8.248, 10.727, 10.095], [5.051, 6.663, 11.17], [1.263, 2.597, 8.443], [5.875, 12.467, 2.792], [3.51, 0.38, 8.209], [6.933, 6.448, 1.341], [12.666, 10.852, 12.114], [12.06, 1.365, 6.424], [4.551, 1.064, 0.325], [0.853, 8.897, 6.368], [2.9, 0.129, 2.813], [3.934, 8.388, 5.927], [7.83, 7.906, 11.482], [11.673, 11.344, 5.351], [12.6, 3.835, 11.054], [9.251, 2.632, 6.509], [10.233, 7.957, 5.668], [3.519, 5.512, 1.786], [5.805, 8.609, 8.508], [10.726, 8.823, 10.778], [12.331, 6.116, 5.318], [7.865, 2.299, 3.793], [11.781, 1.094, 12.46], [6.163, 11.305, 7.63], [8.828, 8.337, 8.382], [5.09, 1.623, 5.215], [11.075, 1.889, 9.383], [9.606, 9.22, 0.918], [2.694, 11.316, 10.804], [9.499, 12.61, 7.647], [8.755, 10.326, 5.946], [1.937, 2.984, 0.618], [11.881, 11.818, 2.092], [0.181, 1.614, 3.175], [5.705, 3.354, 2.087], [0.723, 11.886, 7.758], [10.972, 6.429, 2.57], [8.728, 11.468, 2.832], [11.726, 4.356, 7.937], [3.881, 11.602, 5.608], [2.154, 8.27, 12.079], [3.592, 3.448, 6.962], [10.355, 6.128, 12.63]]}}, "structure_relaxed_by_dft": {"cubic_cell_side_angstrom": 12.813, "positions_angstrom": {"Ta": [[0.59, 5.809, 0.357], [3.838, 9.986, 3.174], [6.239, 9.93, 4.74], [4.676, 4.093, 12.339], [8.475, 0.632, 10.453], [8.295, 3.408, 9.245], [0.874, 0.466, 10.279], [10.068, 0.723, 4.495], [0.851, 3.618, 5.511], [0.738, 4.714, 2.963], [5.266, 4.011, 9.482], [11.205, 11.809, 9.822], [7.292, 11.467, 12.728], [4.537, 6.135, 7.67], [7.137, 6.026, 8.98], [3.08, 7.956, 9.401], [1.998, 0.029, 12.782], [9.92, 5.607, 9.966], [11.684, 7.191, 8.092], [10.875, 3.581, 4.14], [9.668, 2.988, 11.94], [9.204, 5.409, 7.174], [5.476, 12.522, 10.725], [12.302, 8.389, 0.781], [5.29, 7.5, 3.466], [0.055, 6.6, 10.462], [0.617, 9.268, 9.353], [11.076, 9.817, 7.834], [4.191, 8.406, 0.903], [9.874, 12.089, 12.472], [1.263, 11.001, 4.247], [6.96, 7.21, 6.068], [1.591, 10.362, 1.438], [6.487, 9.525, 1.791], [3.195, 10.24, 8.043], [8.827, 4.111, 1.582], [2.551, 5.788, 4.904], [4.367, 11.225, 0.601], [8.253, 8.197, 3.415], [2.031, 0.988, 5.535], [7.473, 4.888, 11.649], [2.97, 3.098, 3.604], [6.482, 2.27, 11.284], [11.635, 3.779, 1.213], [7.365, 12.74, 5.561], [10.209, 1.549, 1.947]], "Zr": [[6.635, 4.015, 6.776], [7.75, 1.34, 0.752], [1.612, 7.826, 2.896], [3.409, 1.962, 10.722], [5.177, 4.947, 4.683], [11.577, 9.236, 3.503], [5.576, 9.691, 11.225], [2.54, 5.081, 10.636], [6.407, 1.401, 8.256], [1.571, 5.99, 7.72], [8.277, 5.304, 4.218], [8.436, 10.665, 10.062], [5.097, 6.684, 11.135], [1.257, 2.615, 8.493], [5.875, 12.328, 2.908], [3.488, 0.38, 8.218], [6.932, 6.507, 1.267], [12.675, 10.885, 11.978], [12.1, 1.418, 6.409], [4.662, 1.309, 0.642], [0.844, 8.876, 6.293], [2.818, 0.096, 2.805], [3.885, 8.391, 5.858], [7.912, 7.873, 11.415], [11.512, 11.362, 5.446], [12.511, 3.795, 11.043], [9.152, 2.464, 6.518], [10.033, 7.713, 5.583], [3.411, 5.625, 1.728], [5.842, 8.608, 8.441], [10.841, 8.655, 10.785], [12.41, 6.189, 5.259], [7.765, 2.225, 3.761], [12.03, 1.152, 12.535], [6.187, 11.347, 7.84], [8.851, 8.195, 8.362], [5.052, 1.665, 5.077], [11.037, 1.877, 9.445], [9.618, 9.356, 0.859], [2.824, 10.956, 10.764], [9.528, 12.575, 7.638], [8.608, 10.166, 6.02], [1.878, 2.997, 0.626], [11.784, 11.769, 2.034], [0.168, 1.671, 3.124], [5.809, 3.68, 2.054], [0.754, 11.775, 7.669], [10.855, 6.441, 2.58], [8.705, 11.395, 2.849], [11.784, 4.351, 7.843], [3.896, 11.614, 5.615], [1.908, 8.203, 12.12], [3.53, 3.422, 6.926], [10.284, 6.116, 12.625]]}}, "run_times": ["tight r²SCAN relaxation in our DFT code, 6 runs (100 atoms): 47 to 170 s each on 16 vCPUs (AMD EPYC, Intel Xeon).", "r²SCAN relaxations in our DFT code at a strain of each sign, 26 runs (100 atoms): 78 to 305 s each on 16 vCPUs (AMD EPYC, Intel Xeon)."]}